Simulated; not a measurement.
{"formula": "HfC", "space_group": "Fm-3m", "property": "a first look at the mean thermal expansion and, from orthorhombic up, each axis's", "method": {"name": "quasi-harmonic phonons in a learned potential, starting from the crystal as relaxed in r²SCAN", "program": "the learned potential PET-OMAD", "settings": {"potential": "PET-OMAD"}, "run_in": "PET-OMAD", "by_quantity": ["bulk modulus: PET-OMAD, Reuss's bound at 300 K, on a structure that the potential relaxed and DFT didn't", "Grüneisen parameter, linear thermal expansion: PET-OMAD, quasi-harmonic to first order, on a structure that the potential relaxed and DFT didn't, at 300 K", "heat capacity: PET-OMAD, quasi-harmonic to first order, at constant pressure, on a structure that the potential relaxed and DFT didn't, at 300 K", "mean linear thermal expansion: PET-OMAD, quasi-harmonic to first order, on a structure that the potential relaxed and DFT didn't"], "in_general": "The potential, not DFT, relaxes the crystal, whose phonons are calculated with it pulled and pushed. Grüneisen's relation gives the expansion, at the volume of 0 K. A potential's phonons can change erratically with strain. Which axis expands most is often wrong. The potential gives the forces and stresses. Our own scripts relax the crystal and take its compliance and force constants by finite differences, phonopy interpolates those, and the scripts sum over the modes.", "caveats": ["This first-order formula was chosen here over the full quasi-harmonic one because it matched measured expansions better, and this crystal may have been among those compared."]}, "structure": {"cell": {"a": 4.641}, "sites": [["Hf", "4a", 0, 0, 0], ["C", "4b", 0.5, 0.5, 0.5]], "relaxed_in": "r²SCAN", "starting_structure": "a calculated one from the Materials Project"}, "values": {"mean_linear_thermal_expansion_at_300_K_by_a_learned_potential_in_10⁻⁶/K": 5.6, "mean_linear_thermal_expansion_from_300_to_1000_K_by_a_learned_potential_in_10⁻⁶/K": 6.5, "mean_Grüneisen_parameter_at_300_K_by_a_learned_potential": 1.51, "thermal_pressure_coefficient_at_300_K_by_a_learned_potential_in_MPa/K": 3.91, "Reuss_bulk_modulus_at_300_K_by_a_learned_potential_in_GPa": "229.3 (and 234.6 at 0 K without vibrations)", "heat_capacity_at_constant_pressure_at_300_K_by_a_learned_potential_in_J/(K·mol_of_atoms)": 19.3, "thermal_expansion_along_a_at_300_K_by_a_learned_potential_in_10⁻⁶/K": 5.6, "thermal_expansion_along_b_at_300_K_by_a_learned_potential_in_10⁻⁶/K": 5.6, "thermal_expansion_along_c_at_300_K_by_a_learned_potential_in_10⁻⁶/K": 5.6}, "notes_on_the_results": {"notes": ["Thermal expansion, quasi-harmonic to first order, in the learned potential PET-OMAD, which learned PBEsol. The potential itself relaxed the crystal, to 12.25 Å³ per atom, and every value here is for that structure, which DFT didn't relax. The phonons are on a dense mesh, with the crystal pulled and pushed a little. It leaves out electrons, spins, defects, melting and other changes of phase, and any anharmonicity beyond the modes' shift with strain.", "At 300 K the mean linear coefficient is 5.6 × 10⁻⁶/K. The mean coefficient is 2.9 at 100 K, 4.7 at 200 K, 6.1 at 400 K, 6.4 at 500 K, 6.7 at 700 K, 6.8 at 1000 K and 6.9 at 1300 K, and averages 6.5 from 300 to 1000 K. The modes and the stiffness are kept as at 0 K, so a real crystal's coefficient usually rises further when hot.", "At 300 K the coefficient is the mean Grüneisen parameter, 1.51, times the heat capacity, 2.59 J/(K cm³), over three times the bulk modulus, 231.4 GPa by Reuss's bound, all at the volume that zero-point motion gives at 0 K. The first two multiply to the thermal pressure coefficient, by which the pressure rises at fixed volume: 3.91 MPa/K.", "The lower half of the modes, at 145 cm⁻¹ on average and with 99% of their kinetic energy on Hf, have a Grüneisen parameter of 1.67, and add 3.9 × 10⁻⁶/K to the mean coefficient. For the upper half (550 cm⁻¹, 99% on C) those are 1.25 and 1.8.", "Zero-point motion changes the static crystal's volume by +0.47%, and warming to 300 K by a further +0.31%. That takes the bulk modulus from the static crystal's 234.6 GPa to 229.3. The heat capacity at 300 K is 19.2 J/(K·mol of atoms) at constant volume, and 19.3 at constant pressure."]}, "run_times": {"this_calculation": ["The learned potential PET-OMAD, relaxation (2 atoms): 9 s on 4 vCPUs (AMD EPYC).", "The learned potential PET-OMAD, relaxation, and quasi-harmonic phonons in supercells (2-atom unit cell): 21 s on 4 vCPUs (AMD EPYC).", "Together these used 2.0 vCPU-minutes."]}}